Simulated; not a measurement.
{"formula": "Ag2ZnSnTe3S", "space_group": "Cm", "property": "Seebeck coefficient against doping and temperature", "of": {"carriers": "holes"}, "method": {"name": "Boltzmann equation at a constant relaxation time, on r²SCAN's bands with spin–orbit coupling and without rVV10", "program": "The DFT code and BoltzTraP2 26.3.1", "known_error": "In our tests on six undoped semimetals at 300 K, it had the wrong sign in four, and missed the measured coefficients by 9 to 177 μV/K. In later tests with the DFT code on ScAs and WSi₂, whose bands overlap by over 1 eV, it had the right signs, and missed their small coefficients by up to 7 μV/K. In our tests on 18 doped crystals with gaps under 1 eV in r²SCAN, it missed 76 measured coefficients by 24 μV/K in the median, and nine in ten by under 100."}, "notes": ["BoltzTraP2 interpolated the bands from 514 k-points that symmetry leaves distinct, and misses further points near the edges by about 3 meV.", "The undoped values hang on the gap, and the coefficient above all on the assumption that electrons and holes have the same relaxation time.", "Each mass is that of one parabolic band with as many holes and the same conductivity or Seebeck coefficient. Those are of the holes alone, and count the undoped crystal's own among them.", "The values without an axis are for grains of all orientations side by side. In so low a symmetry the axes are the conductivity's principal ones, which are found anew at each doping and temperature.", "While one sign of carrier conducts, the coefficient depends on how the relaxation time changes with energy, and not on its length. The second set of values has scattering in proportion to the density of states, which in doped crystals missed measurements by more, nearly always falling short, and sometimes had the wrong sign.", "Doping only moves the Fermi level in the static crystal's bands, which is crude at 10²¹ per cm³. Phonon drag and polarons are left out, and whether the crystal can be so doped or so heated isn't calculated.", "The remaining notes are on the crystal's structure and ground state.", "r²SCAN+rVV10 puts Cu's and Ag's filled d levels too high, so such a compound's gap is typically 0.6 to 1.1 eV too narrow, and can close."], "caution": "Some of these results are doubtful; see the notes after them.", "values": {"net_doping_per_cm3": [1e+18, 1e+19, 1e+20, 1e+21], "seebeck_coefficient_microvolt_per_K": {"300 K": [24, 190, 125, 51], "600 K": [-28, 55, 204, 88], "900 K": [-29, -4, 166, 114]}, "seebeck_coefficient_with_scattering_by_density_of_states_microvolt_per_K": {"300 K": [-87, -56, 12, 41], "600 K": [-48, -59, -43, 47], "900 K": [-44, -46, -56, 38]}, "seebeck_coefficient_by_axis_microvolt_per_K": {"best conducting": {"300 K": [85, 201, 127, 54], "600 K": [70, 149, 216, 87], "900 K": [75, 102, 215, 110]}, "second": {"300 K": [-122, 208, 121, 37], "600 K": [-192, -168, 181, 73], "900 K": [-200, -195, 115, 104]}, "third": {"300 K": [-15, 83, 105, 56], "600 K": [-76, -3, 123, 123], "900 K": [-68, -50, -57, 167]}}, "conductivity_over_relaxation_time_1e18_per_ohm_m_s": {"300 K": [0.43, 0.88, 5.7, 38], "600 K": [1.8, 1.8, 5.0, 36], "900 K": [4.4, 4.3, 5.6, 33]}, "conductivity_over_relaxation_time_by_axis_1e18_per_ohm_m_s": {"best conducting": {"300 K": [0.79, 1.9, 13, 93], "600 K": [2.9, 3.2, 12, 87], "900 K": [6.8, 7.0, 12, 79]}, "second": {"300 K": [0.27, 0.42, 3.1, 15], "600 K": [1.4, 1.1, 2.5, 14], "900 K": [3.6, 3.3, 2.8, 13]}, "third": {"300 K": [0.22, 0.27, 1.0, 5.7], "600 K": [1.1, 1.1, 1.0, 6.4], "900 K": [2.7, 2.6, 2.0, 7.3]}}, "undoped_seebeck_coefficient_microvolt_per_K": {"300 K": -35, "600 K": -37, "900 K": -32}, "undoped_seebeck_coefficient_with_scattering_by_density_of_states_microvolt_per_K": {"300 K": -77, "600 K": -47, "900 K": -43}, "undoped_seebeck_coefficient_by_axis_microvolt_per_K": {"best conducting": {"300 K": 25, "600 K": 60, "900 K": 72}, "second": {"300 K": -147, "600 K": -193, "900 K": -201}, "third": {"300 K": -76, "600 K": -83, "900 K": -70}}, "undoped_conductivity_over_relaxation_time_1e18_per_ohm_m_s": {"300 K": 0.44, "600 K": 1.8, "900 K": 4.4}, "undoped_conductivity_over_relaxation_time_by_axis_1e18_per_ohm_m_s": {"best conducting": {"300 K": 0.77, "600 K": 2.9, "900 K": 6.8}, "second": {"300 K": 0.33, "600 K": 1.4, "900 K": 3.6}, "third": {"300 K": 0.24, "600 K": 1.2, "900 K": 2.7}}, "undoped_carriers_of_each_sign_per_cm3": {"300 K": 1.3e+18, "600 K": 1e+19, "900 K": 3.4e+19}, "fermi_level_below_the_valence_band_top_eV": {"300 K": [-0.02, 0.02, 0.11, 0.27], "600 K": [-0.06, -0.04, 0.07, 0.27], "900 K": [-0.09, -0.08, 0.01, 0.25]}, "conductivity_mass_in_electron_masses": {"300 K": [0.3, 0.35, 0.49, 0.75], "600 K": [0.51, 0.52, 0.58, 0.79], "900 K": [0.65, 0.65, 0.68, 0.85]}, "seebeck_mass_in_electron_masses": {"300 K": [0.46, 0.55, 1.0, 1.7], "600 K": [1.0, 1.0, 1.2, 1.5], "900 K": [1.3, 1.3, 1.4, 1.4]}, "highest_power_factor_over_relaxation_time_1e10_W_per_m_K2_s": {"300 K": 13, "600 K": 33, "900 K": 47}, "doping_at_that_power_factor_per_cm3": {"300 K": 5e+20, "600 K": 5e+20, "900 K": 6e+20}, "seebeck_coefficient_at_that_power_factor_microvolt_per_K": {"300 K": 75, "600 K": 130, "900 K": 144}, "with_a_coefficient_of_at_least_100_microvolt_per_K": {"highest_power_factor_over_relaxation_time_1e10_W_per_m_K2_s": {"300 K": 11}, "doping_at_that_power_factor_per_cm3": {"300 K": 2e+20}, "seebeck_coefficient_at_that_power_factor_microvolt_per_K": {"300 K": 101}}, "gap_of_these_bands_eV": 0.02}, "structure": {"cell": {"a": 8.418, "b": 8.656, "c": 7.628, "beta": 123.26}, "sites": [["Ag", "4b", 0, 0.2216, 0], ["Zn", "2a", 0.4659, 0, 0.4602], ["Sn", "2a", 0.9992, 0, 0.4731], ["Te", "2a", 0.6027, 0, 0.2151], ["Te", "4b", 0.1098, 0.262, 0.721], ["S", "2a", 0.1317, 0, 0.2521]], "relaxed_in": "r²SCAN+rVV10", "starting_structure": "a calculated one from the Open Quantum Materials Database"}, "ground_state": {"method": "r²SCAN+rVV10", "program": "dft", "energy_above_hull_meV_per_atom": 100, "magnetic_order": "none"}, "notes_on_the_results": {"notes": ["The undoped crystal's own electrons and holes change the coefficient by 10 μV/K or more up to 10¹⁹ per cm³ at 300 K, up to 10²⁰ at 600 K and up to 10²⁰ at 900 K, and the second set's often at heavier doping and lower temperature too. Those values, of which some even have their sign reversed, hang on the gap, and on giving electrons and holes the same relaxation time. r²SCAN usually makes a gap too narrow. HSE06 gives these bands a gap of 0.39 eV.", "The bands have a gap of 0.02 eV, against a gap of 0.06 eV without spin–orbit coupling. A narrow gap or an overlap can change much with the method, and these results with it.", "Within 0.3 eV of their top, the valence bands have maxima at a point near k = (0, 0.06, 0) (2 valleys, in one spin–orbit branch), at a point near k = (0, 0.17, 0) (2 valleys, in one spin–orbit branch, 0.07 eV lower), at the zone-boundary point k = (1, 0, −0.5) (one valley, 0.14 eV lower) and at Γ (one valley, in one spin–orbit branch, 0.30 eV lower). Here k is in the reciprocal axes of the conventional cell. Valleys with a barrier of under 15 meV between them count as one. Where the coupling parts the spins, a valley that is named for a point may lie beside it.", "If the real crystal has a gap, even HSE06 may leave it too narrow or closed, since the structure was relaxed without one, which can move the bonds that set it.", "The highest power factor is sought among the dopings of 10¹⁷ to 10²¹ per cm³ that give the coefficient the carriers' own sign, and leave the Fermi level within 0.5 eV of the gap. At 300 K its coefficient is under 100 μV/K in size, so the carriers' own conduction of heat would leave a poor thermoelectric."]}, "run_times": {"this_property": ["r²SCAN single point (8 atoms, 36 k-points): 5 s on 4 vCPUs (Intel Xeon 6975P-C).", "r²SCAN single point (8 atoms, 384 k-points): 13 s on 16 vCPUs (AMD EPYC).", "r²SCAN single point with band energies (8 atoms, 180 k-points, bands at 289 k-points): 27 s on 16 vCPUs (AMD EPYC).", "r²SCAN single point with band energies (8 atoms, 180 k-points, bands at 30 k-points): 33 s on 4 vCPUs (AMD EPYC).", "r²SCAN+SOC single point with band energies, 4 runs (8 atoms, 245 k-points): from 38 s (bands at 55 k-points) to 1.8 min (bands at 232 k-points) on 16 vCPUs (AMD EPYC), summing to 4.8 min.", "BoltzTraP2, band interpolation and Boltzmann transport (8 atoms, 8 bands, 514 irreducible k-points): 23 s on 4 vCPUs (Intel Xeon).", "BoltzTraP2, band interpolation and search for valleys (8 atoms, 8 bands, 514 irreducible k-points): 21 s on 4 vCPUs (Intel Xeon).", "Together these used 93 vCPU-minutes."]}}